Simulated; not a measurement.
{"formula": "TiNi4Ga3", "space_group": "P4/mmm", "property": "relaxed structure and formation energy", "method": {"name": "r²SCAN", "program": "dft", "known_error": "On alloys and other crystals with few anions or none in our tests, it missed measured formation enthalpies by 0.05 eV per atom and volumes by 1.5% on average. Its competing phases and elements may have used any of our builds. Put on one zero, their energies agreed within 0.13 meV per atom in nine of ten, but about one magnetic run in fifty ended in another state."}, "notes": ["A learned potential took the relaxation's first steps, and DFT finished it. No distortion of lower symmetry was looked for, except any that an order of spins or orbitals brings, so the crystal may be unstable against one.", "The hull is built from a list of measured and predicted phases of these elements, in the same method. Most of those were relaxed by a learned potential and then loosely by DFT, which in a few left the potential's cell as it was.", "In our tests the cohesive energies of 22 transition metals missed by 0.4 eV per atom on average, and a compound carries its elements' errors in proportion.", "The states at the Fermi level are averaged over about 0.1 eV.", "A label such as Ga1 counts that element's sites, in the structure's order.", "The formation energy is relative to ω-Ti (lower in r²SCAN than its usual form), ferromagnetic fcc Ni and α-Ga.", "Our list of phases has no other structure of this formula, so none was compared."], "structure": {"cell": {"a": 4.112, "c": 5.777}, "sites": [["Ti", "1a", 0, 0, 0], ["Ni", "4i", 0, 0.5, 0.2527], ["Ga", "1b", 0, 0, 0.5], ["Ga", "1c", 0.5, 0.5, 0], ["Ga", "1d", 0.5, 0.5, 0.5]], "relaxed_in": "r²SCAN", "before_relaxation": {"source": "a calculated one from the Alexandria database", "space_group": "P4/mmm", "cell": {"a": 4.122, "c": 5.955}, "sites": [["Ti", "1a", 0, 0, 0], ["Ni", "4i", 0, 0.5, 0.2527], ["Ga", "1b", 0, 0, 0.5], ["Ga", "1c", 0.5, 0.5, 0], ["Ga", "1d", 0.5, 0.5, 0.5]]}}, "values": {"formation_energy_eV_per_atom": -0.443, "energy_above_hull_meV_per_atom": 35, "cohesive_energy_eV_per_atom": 4.42, "band_gap_eV": 0.0, "states_at_fermi_level_per_eV_per_atom": 0.54, "unenhanced_sommerfeld_coefficient_mJ_per_K2_per_mol_of_atoms": 1.27, "density_g_per_cm3": 8.36, "volume_Å3_per_atom": 12.21, "magnetic_order": "none", "dimensions_of_bonding": 3, "is_polar": false, "nearest_neighbours_Å": {"Ni–Ga": 2.5, "Ti–Ni": 2.52}, "neighbours": {"Ti": "8 Ni at 2.52 Å and 6 Ga (2 at 2.89 and 4 at 2.91 Å)", "Ni": "6 Ga (4 at 2.50 and 2 at 2.52 Å), 2 Ti at 2.52 Å and 6 Ni (1 at 2.86, 4 at 2.91 and 1 at 2.92 Å)", "Ga1": "8 Ni at 2.50 Å, 2 Ti at 2.89 Å and 4 Ga at 2.91 Å", "Ga2": "8 Ni at 2.52 Å, 2 Ga at 2.89 Å and 4 Ti at 2.91 Å", "Ga3": "8 Ni at 2.50 Å and 6 Ga (2 at 2.89 and 4 at 2.91 Å)"}, "lowest_mixture_of_other_formulas": [{"formula": "NiGa", "space_group": "P6/mmm", "share_of_atoms": 0.5, "formation_energy_eV_per_atom": -0.402, "structure_is_by_analogy": true}, {"formula": "Ni2TiGa", "space_group": "Fm-3m", "share_of_atoms": 0.5, "formation_energy_eV_per_atom": -0.555, "structure_is_from": "the Materials Project"}], "energy_above_that_mixture_meV_per_atom": 35}, "notes_on_the_results": {"notes": ["The NiGa in the mixture lies 41 meV per atom below a measured form, which is in space group Pm-3m (COD 1523760).", "The relaxed crystal is itself among the listed phases, one from Alexandria.", "No lower state came from starting with parallel or opposed spins."]}, "run_times": {"relaxation_and_ground_state": ["The learned potential PET-OMat, first guess at the structure, which DFT may not use (8 atoms): 11 s on 4 vCPUs (AMD EPYC).", "r²SCAN single point, 12 runs: from 7 s (8 atoms, 360 k-points, light settings) to 34 s (16 atoms, 196 k-points, spin-polarised, light settings) on 4 vCPUs (AMD EPYC), summing to 3.2 min.", "r²SCAN relaxation (8 atoms, 392 k-points, 6 steps): 15 s on 4 vCPUs (AMD EPYC).", "r²SCAN relaxation (8 atoms, 864 k-points, 5 steps): 10 s on 16 vCPUs (AMD EPYC).", "r²SCAN single point with band energies (8 atoms, 490 k-points, bands at 205 k-points): 15 s on 4 vCPUs (AMD EPYC).", "Together these used 18 vCPU-minutes."]}}